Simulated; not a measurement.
{"formula": "NaBa2OsO6", "space_group": "Fm-3m", "property": "surface energy and work function", "of": {"face": "(1 0 0)", "terminations": ["O, with 2 Ba at 0.19 Å beneath it as cut", "NaOsO4, with O at 1.88 Å beneath it as cut"]}, "method": {"name": "r²SCAN on a slab", "program": "dft", "known_error": "In our r²SCAN tests on four faces of Fe and Ni, work functions were 0.25 to 1.0 eV too low, and Fe's mean surface energy matched measurement; other magnets' are untested."}, "notes": ["The slab was started in the crystal's magnetic order, and no other was tried at the face.", "The surface stress is rough: in our test on one face of a metal, it went from 0.8 to 1.9 N/m with the mesh and the thickness.", "The moments are sizes, for each element's outermost atoms, however deep those lie. Each is within a sphere whose radius is about 0.4 of its atom's shortest bond, so a change in that bond at the face changes the value by that alone.", "The cut breaks 23.4 Ba–O (2.93 Å), 2.9 Na–O (2.26 Å) and 2.9 Os–O (1.88 Å) bonds per nm², for the two new faces together.", "The slab's two sides differ, so its energy and stress are their means, and any pair of numbers is in the order of the terminations.", "The slab is bare and stoichiometric. A learned potential (PET-OMat) chose its cut and starting positions, from which r²SCAN relaxed it, with its middle held. A reconstruction may have been missed, and no other thickness was tried.", "The values leave out spin–orbit coupling.", "The remaining notes are on the crystal's structure and ground state.", "Without a U, r²SCAN can turn an insulating oxide or halide with moments into a metal.", "The magnetic orders were compared without spin–orbit coupling, which is strong on Os, and can change which is lowest.", "r²SCAN can give a metal moments that are too large, or that the real one lacks, and can choose the wrong order."], "caution": "The crystal's structure or ground state is in some doubt; see the notes after the results.", "values": {"mean_surface_energy_J_per_m2": 0.96, "work_function_eV": [3.38, 4.82], "mean_tensile_surface_stress_averaged_over_directions_N_per_m": 0.6, "outer_atoms_move_out_from_slab_middle_A": [{"O": 0.13}, {"Na": 0.35, "Os": -0.11, "O": {"least": -0.27, "greatest": 0.54}}], "moment_within_spheres_of_topmost_atoms_μB": [{"Os": 0.45}, {"Os": 0.29}], "their_moment_within_spheres_in_the_crystal_μB": [{"Os": 0.44}, {"Os": 0.44}]}, "structure": {"cell": {"a": 8.278}, "sites": [["Na", "4a", 0, 0, 0], ["Ba", "8c", 0.25, 0.25, 0.25], ["Os", "4b", 0.5, 0.5, 0.5], ["O", "24e", 0.2728, 0, 0]], "relaxed_in": "r²SCAN", "starting_structure": "a measured one from the Crystallography Open Database", "slab": {"atoms": 30, "thickness_A": 12.4, "surface_cell": {"a": 5.85, "b": 5.85, "gamma": 90.0}}}, "ground_state": {"method": "r²SCAN", "program": "dft", "energy_above_hull_meV_per_atom": 0, "magnetic_order": "ferromagnetic"}, "notes_on_the_results": {"notes": ["Another cut of this face gives 1.0 J/m², as the mean of its two sides.", "Another cut of this face gives 0.96 J/m².", "The remaining notes are on the crystal's structure and ground state.", "The Os ions lie on a symmetry axis and, by a rough count from the net moment, may have their d level partly filled. Uniform strains that split it led to no clearly lower state, but no run started from a Jahn–Teller distortion that alternates from ion to ion. So r²SCAN could have missed a gap that needs such a distortion, or an order of the orbitals or charges."]}, "run_times": {"this_property": ["The learned potential PET-OMat, first guess at the structure, which DFT may not use (10 atoms): 10 s on 4 vCPUs (AMD EPYC).", "The learned potential PET-OMat, screening and relaxations of candidate slabs, 3 runs (at most 96 atoms): from 1.7 min (1 face) to 3.3 min (7 faces) on 16 vCPUs, summing to 7.1 min.", "r²SCAN relaxation in a fixed cell, 6 runs (spin-polarised, cell with vacuum): from 48 s (30 atoms, 49 k-points, 6 steps) to 2.7 min (60 atoms, 25 k-points, 6 steps) on 16 vCPUs (AMD EPYC), summing to 11 min.", "r²SCAN single point, 11 runs (spin-polarised): from 30 s (10 atoms, 1,400 k-points) to 3.2 min (60 atoms, 49 k-points, cell with vacuum) on 16 vCPUs (AMD EPYC), summing to 18 min.", "Together these used 9.6 vCPU-hours.", "These runs were for 6 cuts of its faces together."]}}